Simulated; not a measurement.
{"formula": "K3Li2HgF9", "space_group": "P-3m1", "property": "relaxed structure and formation energy", "method": {"name": "r²SCAN", "program": "dft", "known_error": "On oxides and halides in our tests, it missed measured formation enthalpies by 0.07 eV per atom and volumes by 1% on average. Its competing phases and elements may have used any of our builds. Put on one zero, their energies agreed within 0.13 meV per atom in nine of ten, but about one magnetic run in fifty ended in another state."}, "notes": ["A learned potential took the relaxation's first steps, and DFT finished it. No distortion of lower symmetry was looked for, except any that an order of spins or orbitals brings, so the crystal may be unstable against one.", "The values with spin–orbit coupling rest on a further run, with no atom moved and the spins started along c. All the others leave it out.", "The hull is built from a list of measured and predicted phases of these elements, in the same method. Most of those were relaxed by a learned potential and then loosely by DFT, which in a few left the potential's cell as it was.", "A label such as K1 counts that element's sites, in the structure's order.", "The formation energy is relative to bcc K, bcc Li, solid Hg and F₂ molecules.", "Our list of phases has no other structure of this formula, so none was compared.", "Its gap is called direct or indirect in the zone of the magnetic cell, which is twice as large as the crystal's primitive cell and folds its bands.", "r²SCAN can choose the wrong magnetic order, or give one to a crystal that really has none."], "caution": "Some of these results are doubtful; see the notes after them.", "values": {"formation_energy_eV_per_atom": -2.413, "energy_above_hull_meV_per_atom": 23, "cohesive_energy_eV_per_atom": 3.35, "band_gap_eV": 0.22, "gap_is_direct": false, "least_direct_gap_eV": 0.31, "density_g_per_cm3": 3.99, "volume_Å3_per_atom": 13.94, "magnetic_order": "antiferromagnetic", "kind_of_order_is_decided_in_this_method": true, "net_moment_μB_per_formula_unit": 0.0, "formation_energy_with_spin_orbit_eV_per_atom": -2.42, "band_gap_with_spin_orbit_eV": 0.23, "dimensions_of_bonding": 3, "is_polar": false, "nearest_neighbours_Å": {"Li–F": 1.86, "Hg–F": 2.08, "K–F": 2.69}, "neighbours": {"K1": "12 F (6 at 2.88 and 6 at 2.94 Å) [KF₁₂ cuboctahedron]", "K2": "12 F (3 at 2.69, 6 at 2.89 and 3 at 3.20 Å) and 1 Li at 2.95 Å [KF₁₂ cuboctahedron]", "Li": "6 F (3 at 1.86 and 3 at 2.28 Å) [LiF₆ octahedron, uneven bonds, angles 78 to 101°]", "Hg": "6 F at 2.08 Å [HgF₆ octahedron]", "F1": "2 Li at 1.86 Å (180° apart) and 4 K (2 at 2.69 and 2 at 2.88 Å)", "F2": "1 Hg at 2.08 Å, 1 Li at 2.28 Å and 4 K (2 at 2.89, 1 at 2.94 and 1 at 3.20 Å)"}, "shortest_distances_of_other_pairs_Å": {"K–Hg": 3.64, "Li–Li": 3.72, "K–K": 3.94}, "lowest_mixture_of_other_formulas": [{"formula": "K2HgF6", "space_group": "P-3m1", "share_of_atoms": 0.6, "formation_energy_eV_per_atom": -2.0, "structure_is_by_analogy": true}, {"formula": "LiF", "space_group": "Fm-3m", "share_of_atoms": 0.267, "formation_energy_eV_per_atom": -3.171, "structure_is_from": "the Materials Project"}, {"formula": "KF", "space_group": "Fm-3m", "share_of_atoms": 0.133, "formation_energy_eV_per_atom": -2.929, "structure_is_from": "the Materials Project"}], "energy_above_that_mixture_meV_per_atom": 23}, "structure": {"cell": {"a": 5.759, "c": 7.279}, "sites": [["K", "1a", 0, 0, 0], ["K", "2d", "1/3", "2/3", 0.291], ["Li", "2d", "1/3", "2/3", 0.8851], ["Hg", "1b", 0, 0, 0.5], ["F", "3e", 0.5, 0, 0], ["F", "6i", 0.1681, 0.8319, 0.6686]], "relaxed_in": "r²SCAN", "before_relaxation": {"source": "a calculated one from the Alexandria database", "space_group": "P-3m1", "cell": {"a": 5.878, "c": 7.413}, "sites": [["K", "1a", 0, 0, 0], ["K", "2d", "1/3", "2/3", 0.2958], ["Li", "2d", "1/3", "2/3", 0.8691], ["Hg", "1b", 0, 0, 0.5], ["F", "3e", 0.5, 0, 0], ["F", "6i", 0.1696, 0.8304, 0.6728]]}}, "notes_on_the_results": {"notes": ["Through its 6 F, Li shares corners with 3 Li (Li–F–Li 180°) and 3 Hg. Through its 6 F, Hg shares corners with 6 Li. That count leaves out K.", "Spin–orbit coupling changes the gap by at most a third, and on average narrows the direct gaps by under a third of the least one, so the bands are taken not to be inverted by it.", "In r²SCAN, a gap as narrow as this crystal's is often half the real one, or less."]}, "run_times": {"relaxation_and_ground_state": ["The learned potential PET-MAD, first guess at the structure, which DFT may not use (15 atoms): 8 s on 4 vCPUs (AMD EPYC).", "r²SCAN single point, 4 runs (15 atoms): from 8 s (100 k-points, light settings) to 25 s (144 k-points, spin-polarised, light settings) on 4 vCPUs (Intel Xeon), summing to 72 s.", "r²SCAN single point, 6 runs (spin-polarised): from 10 s (30 atoms, 50 k-points, light settings) to 29 s (30 atoms, 120 k-points) on 16 vCPUs (Intel Xeon), summing to 1.8 min.", "r²SCAN relaxation (15 atoms, 240 k-points, spin-polarised, 7 steps): 15 s on 16 vCPUs (Intel Xeon).", "r²SCAN single point with band energies, 3 runs (30 atoms, spin-polarised): from 19 s (32 k-points, bands at 14 k-points) to 62 s (120 k-points, bands at 118 k-points) on 16 vCPUs (Intel Xeon), summing to 2.0 min.", "r²SCAN+SOC single point with band energies, 2 runs (30 atoms, 32 k-points): 88 s (with a search for the band edges over many further k-points) and 1.9 min (bands at 14 k-points) on 16 vCPUs (Intel Xeon).", "Together these used 2.0 vCPU-hours."]}}